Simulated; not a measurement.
{"property": "adsorption energy", "adsorbate": "HF", "adsorbate_name": "hydrogen fluoride", "adsorbate_formula": "HF", "surface": "bare Ir(111)", "series": ["Adsorption of the hydrides of C, N, O and F on bare Ir(111), changing the element", "Adsorption of the hydrogen halides on bare Ir(111), changing the halogen", "Adsorption of fluorinating gases on bare Ir(111), changing the gas", "Adsorption of HF on the close-packed faces of bare metals, changing the metal"], "definition": "The energy of the slab with one adsorbate, less those of the relaxed clean slab and the free adsorbate, so that a negative one means binding. It has no zero-point, thermal or spin–orbit term.", "method": "Plane-wave PAW DFT, with a dipole correction and Gaussian smearing of 0.2 eV, extrapolated to none. r²SCAN+rVV10 relaxed the slabs at a cutoff of 570 eV with a shifted 2×2 mesh, and their energies are single points with a shifted 3×3 mesh. rev-vdW-DF2 and vdW-DF2 each relaxed the lowest structure and its references again, with no search of its own (so a looser form may be lower in it) and with the slab scaled to its own lattice, at 510 eV (570 for vdW-DF2). The free adsorbate is in a box, at Γ with 0.01 eV of smearing. The DFT code's cutoffs are the middle of a smooth edge, and its single points have its search for lower electronic states. The slab's runs have no spin.", "slab": "The slab was cut from the bulk crystal, with 4 atomic layers. The lowest 2 are held at the bulk's places. Its cell has 64 Ir, and one adsorbate on one side, which is 0.98 per nm².", "search": "The learned potential PET-MAD with D3 and another learned potential proposed poses from 208 starts and 24 further moves. DFT took a few steps in 10 trials, and went on to relax 4. The search was for the whole molecule, and didn't look for its reactions, whose products may lie much lower. Starts were put in contact, so a barrier may lie between the gas and a structure here.", "known_errors": "Against 16 measured energies of NH₃ and small organic molecules on Cu, Ag, Au and Pt, r²SCAN+rVV10 failed our check. It missed them by 0.22 eV on average (31% of their mean), always binding too strongly, and changes between like cases by 0.22 eV (42%). The other methods' errors in the energies were 11% in rev-vdW-DF2, 34% in vdW-DF2 and 55% in RPBE (4 cases). None of those adsorbates had F. Against the RPA on its own structures, on Cu, Ru, Mo and TiN, r²SCAN+rVV10 bound molecules more strongly by 0.42 eV on average (44%, in 38 cases), and atoms and radicals by 0.45 eV (12%, in 17). rev-vdW-DF2 did so by 21% and 13%. In 70 random cases, two searches that were at least as thorough as this one differed by over 0.05 eV in five (by up to 1.2 eV, or about 50%), and in a sixth only one of them found a minimum with the molecule whole. So a lower structure is missed in a few per cent or more. In 25 cases, 1.3 to 2 times the area moved the energy by 0.02 eV on average (1%), and 0.19 at most. On ten metallic faces two more held layers moved CO's and O's energies by 0.06 eV on average (2%), and by 0.13 at most. ", "adsorption_energy_eV": {"r²SCAN+rVV10": -0.23, "rev-vdW-DF2": -0.17, "vdW-DF2": -0.15}, "agreement": "The 3 functionals agree on the sign. They span 0.08 eV, or 35% of r²SCAN+rVV10's value.", "in_r²SCAN+rVV10": {"geometry": {"about": "A bond here is a distance within 0.4 Å of the sum of two covalent radii, or 0.3 Å with H.", "binding": "No atom of it is within bonding distance of the surface, and it has no ordinary hydrogen bond.", "pair_that_comes_nearest_to_a_bond_ang": {"adsorbate F to surface Ir": 2.73}, "height_of_its_lowest_F_over_the_outermost_Ir_ang": 2.71, "its_most_changed_bonds_free_and_adsorbed_ang": {"F–H": [[0.921, 0.933]]}, "largest_move_in_the_slab_but_for_H_ang": {"Ir": 0.01}, "shortest_distance_to_its_periodic_images_ang": 10.09}, "parts_of_the_energy_eV": {"straining_the_slab": 0.0, "straining_the_adsorbate": 0.01, "joining_the_two_in_those_shapes": -0.24}, "rVV10's_term_within_the_whole_eV": -0.1, "bader_charges_e": {"net_on_the_adsorbate's_atoms": -0.03}, "dipole_of_the_free_adsorbate_debye": 1.79, "work_function_clean_and_covered_eV": [5.63, 5.7], "d_band_centre_of_the_clean_site_from_the_fermi_level_eV": {"Ir": -2.32}, "vibrations": {"about": "Harmonic and unscaled. The slab is fixed. Modes against the surface are rough, and those under 100 cm⁻¹ aren't listed.", "free_per_cm": [4092], "adsorbed_per_cm": [3826, 356, 126], "change_of_zero_point_energy_on_adsorption_eV": 0.02}, "structure": {"about": "In Å, from the slab's nearest atom, with z along the outward normal.", "cell_ang": [[10.844, 0.0, 0.0], [-5.422, 9.391, 0.0], [0.0, 0.0, 24.0]], "adsorbate": ["F 0.01 0.36 2.71", "H 0.01 1.25 2.42"], "nearest_atoms_of_the_slab": ["Ir 0.00 0.00 0.00", "Ir 1.36 2.36 -0.01", "Ir -1.36 2.36 -0.01", "Ir 2.72 0.01 -0.01", "Ir -2.72 0.01 -0.01", "Ir 1.36 -2.34 -0.01", "Ir -1.36 -2.34 -0.01", "Ir 0.00 4.70 0.00", "Ir 1.35 0.79 -2.17", "Ir -1.35 0.79 -2.17"]}}, "as_the_other_functionals_relaxed_it": {"rev-vdW-DF2": {"lattice_longer_by_percent": 0.6, "distance_from_its_H_to_Ir_ang": 2.77}, "vdW-DF2": {"lattice_longer_by_percent": 4.0, "distance_from_its_H_to_Ir_ang": 2.94}}, "orbital_levels_from_the_vacuum_eV": {"about": "An empty level within 1.2 eV of the vacuum is left out.", "r²SCAN+rVV10": {"free_adsorbate": {"highest_filled": -10.07}}}, "runs_below": "They are those on the slab with its adsorbate, and any that ran out of memory. The references' had like inputs, and are left out with their warnings. The first steps were stopped after six on purpose, which the DFT code can call a failure.", "run_times": ["relaxations with a learned potential, and not DFT (66 atoms): 11 s on one shared H100.", "search for poses with the learned potential PET-MAD-S 1.6.0 and D3 (66 atoms): 1,012 s on 16 vCPUs (AMD EPYC).", "r²SCAN+rVV10 first steps from several poses in the DFT code, 3 runs (66 atoms): 453 to 781 s each on 8 vCPUs (AMD EPYC, Intel Xeon).", "r²SCAN+rVV10 relaxation, 3 runs (66 atoms): 90 to 219 s each on 8 vCPUs (AMD EPYC).", "r²SCAN+rVV10 forces at displaced structures, for vibrations, in the DFT code (66 atoms): 847 s on 8 vCPUs (Intel Xeon).", "r²SCAN+rVV10 single point, 2 runs (66 atoms): 329 to 362 s each on 8 vCPUs (AMD EPYC).", "rev-vdW-DF2 relaxation (66 atoms): 395 s on 8 vCPUs (AMD EPYC).", "rev-vdW-DF2 single point (66 atoms): 119 s on 8 vCPUs (AMD EPYC).", "vdW-DF2 relaxation (66 atoms): 363 s on 8 vCPUs (AMD EPYC).", "vdW-DF2 single point (66 atoms): 122 s on 8 vCPUs (AMD EPYC)."]}